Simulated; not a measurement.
{"formula": "Cs3GaP2", "space_group": "P2_1/c", "property": "electric field gradients and quadrupole couplings", "method": {"name": "r²SCAN+rVV10", "program": "dft", "known_error": "In our tests on 74 crystals, 83 quadrupole couplings of various elements lay typically 10% from the measured ones, and within 25% four times in five, though small ones can be far off."}, "notes": ["The gradients are for atoms at rest. Vzz is the tensor's principal value of largest size. A coupling is the size of eQVzz/h, for the isotope's tabulated quadrupole moment Q (Stone, IAEA, INDC(NDS)-0833, 2021). A site's number counts its element's sites in the structure's order.", "The remaining notes are on the crystal's structure and ground state.", "The gap in r²SCAN+rVV10 is typically 20 to 30% too narrow, by our tests."], "caution": "Some of these results are doubtful; see the notes after them.", "structure": {"cell": {"a": 11.064, "b": 8.621, "c": 18.857, "beta": 99.03}, "sites": [["Cs", "4e", 0.0796, 0.0463, 0.2446], ["Cs", "4e", 0.1549, 0.5213, 0.9686], ["Cs", "4e", 0.2622, 0.0854, 0.9236], ["Cs", "4e", 0.29, 0.1255, 0.6613], ["Cs", "4e", 0.3582, 0.7367, 0.2917], ["Cs", "4e", 0.3787, 0.5699, 0.6127], ["Ga", "4e", 0.047, 0.6188, 0.5555], ["Ga", "4e", 0.4629, 0.0543, 0.4242], ["P", "4e", 0.0428, 0.1535, 0.0648], ["P", "4e", 0.1068, 0.7036, 0.1396], ["P", "4e", 0.4017, 0.1376, 0.3111], ["P", "4e", 0.4933, 0.7986, 0.4697]], "relaxed_in": "r²SCAN+rVV10", "starting_structure": "a measured one from the Crystallography Open Database"}, "values": {"sites": {"Cs1": {"Vzz_1e21_V_per_m2": -12.5, "asymmetry": 0.52, "isotope": "133Cs", "quadrupole_coupling_size_MHz": 1.03, "highest_NQR_line_MHz": 0.215}, "Cs2": {"Vzz_1e21_V_per_m2": 5.42, "asymmetry": 0.88, "isotope": "133Cs", "quadrupole_coupling_size_MHz": 0.45, "highest_NQR_line_MHz": 0.088}, "Cs3": {"Vzz_1e21_V_per_m2": -11.1, "asymmetry": 0.28, "isotope": "133Cs", "quadrupole_coupling_size_MHz": 0.921, "highest_NQR_line_MHz": 0.196}, "Cs4": {"Vzz_1e21_V_per_m2": 5.45, "asymmetry": 0.94, "isotope": "133Cs", "quadrupole_coupling_size_MHz": 0.452, "highest_NQR_line_MHz": 0.088}, "Cs5": {"Vzz_1e21_V_per_m2": -9.4, "asymmetry": 0.62, "isotope": "133Cs", "quadrupole_coupling_size_MHz": 0.78, "highest_NQR_line_MHz": 0.16}, "Cs6": {"Vzz_1e21_V_per_m2": 5.47, "asymmetry": 0.42, "isotope": "133Cs", "quadrupole_coupling_size_MHz": 0.454, "highest_NQR_line_MHz": 0.095}, "Ga1": {"Vzz_1e21_V_per_m2": 16.7, "asymmetry": 0.41, "Vzz_axis": "at 89° to its shortest bond (to P)", "isotope": "69Ga", "quadrupole_coupling_size_MHz": 69.2, "highest_NQR_line_MHz": 35.6}, "Ga2": {"Vzz_1e21_V_per_m2": 16.8, "asymmetry": 0.38, "Vzz_axis": "at 89° to its shortest bond (to P)", "isotope": "69Ga", "quadrupole_coupling_size_MHz": 69.5, "highest_NQR_line_MHz": 35.6}, "P1": {"Vzz_1e21_V_per_m2": 2.91, "asymmetry": 0.11}, "P2": {"Vzz_1e21_V_per_m2": -5.41, "asymmetry": 0.56}, "P3": {"Vzz_1e21_V_per_m2": -4.94, "asymmetry": 0.83}, "P4": {"Vzz_1e21_V_per_m2": 2.81, "asymmetry": 0.75}}}, "ground_state": {"method": "r²SCAN+rVV10", "program": "dft", "energy_above_hull_meV_per_atom": 0, "magnetic_order": "none"}, "notes_on_the_results": {"notes": ["By Löwdin's projections, Ga1's p orbital along the axis of Vzz holds 0.56 electrons, and the two across it 0.68 each on average; Ga2's p orbital along the axis of Vzz holds 0.54 electrons, and the two across it 0.68 each on average. These counts move charge from anions to cations, so they compare only between sites with like neighbours, and to about 0.03 electron. In our tests an imbalance of under 0.2 electron followed the gradient poorly.", "Where the asymmetry is near 1, Vzz's sign and axis say little."]}, "run_times": {"this_property": ["r²SCAN+rVV10 single point with electric field gradients (48 atoms, 24 k-points): 52 s on 16 vCPUs (AMD EPYC).", "r²SCAN+rVV10 single point (48 atoms, 24 k-points): 88 s on 16 vCPUs (AMD EPYC).", "Together these used 37 vCPU-minutes."]}}